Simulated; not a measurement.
{"title": "Later ligand exchange, on amorphous InGaZnO₄ with 6.9 OH per nm²: first Hf(NMe₂)₄ binds at O–H and loses NMe₂ as HNMe₂; and in this step the grafted group loses NMe₂ as HNMe₂ to another O–H", "sort": "later ligand exchange", "process": "Steps of this sort occur in a precursor's half-cycle of atomic layer deposition. These molecules and this surface are one of many combinations that were calculated for comparison, and need not be a working process.", "equation": "O–H* + O–Hf(NMe₂)₃* → (O)₂Hf(NMe₂)₂* + HNMe₂", "notation": "A star marks what is bound to the surface. The atoms before a grafted atom count the surface's hydrogens that its ligands have taken, and it may be bonded to more. NMe₂ is dimethylamido.", "surface": "amorphous InGaZnO₄ with 6.9 OH per nm², carrying the product of O–H* + Hf(NMe₂)₄ → O–Hf(NMe₂)₃* + HNMe₂. Its Hf atom is bonded to one O and one OH of the face's own", "molecules": ["Hf(NMe₂)₄, tetrakis(dimethylamido)hafnium (TDMAH)", "HNMe₂, dimethylamine"], "series": [{"series": "on several surfaces: first Hf(NMe₂)₄ binds at X–H and loses NMe₂ as HNMe₂; and in this step the grafted group loses NMe₂ as HNMe₂ to another X–H", "what_changes": "the surface", "here": "amorphous InGaZnO₄ with 6.9 OH per nm²"}, {"series": "on amorphous InGaZnO₄ with 6.9 OH per nm²: first M(NMe₂)₄ binds at O–H and loses NMe₂ as HNMe₂; and in this step the grafted group loses NMe₂ as HNMe₂ to another O–H", "what_changes": "the central atom M", "here": "Hf"}, {"series": "on amorphous InGaZnO₄ with 6.9 OH per nm²: first HfL₄ binds at O–H and loses L as HL; and in this step the grafted group loses L as HL to another O–H", "what_changes": "the ligand L", "here": "NMe₂"}, {"series": "on amorphous InGaZnO₄ with 6.9 OH per nm²: first a precursor of Hf binds at O–H and loses NMe₂ as HNMe₂; and in this step the grafted group loses NMe₂ as HNMe₂ to another O–H", "what_changes": "the rest of the precursor", "here": "Hf(NMe₂)₄"}, {"series": "on amorphous InGaZnO₄ with 6.9 OH per nm²: Hf(NMe₂)₄ loses one NMe₂ after another, the first as it arrives from the gas", "what_changes": "the number of ligands already lost", "here": 1}], "method": {"slab": "The slab was cut from a glass that the learned potential PET-MAD-S 1.6 quenched from the melt, and that r²SCAN+rVV10 relaxed to zero stress. Its lower part is held, and carries three split water molecules. That potential placed the water, and annealed the slab, and r²SCAN+rVV10 then chose among several forms. This is one patch of 1.2 nm² of one glass, whose sites differ from each other and from other patches'. For this record DFT relaxed all but the 49 held atoms of the slab's 132 (Ga₁₂HfIn₁₂Zn₁₂C₆H₃₁N₃O₅₅), in a periodic cell of 10.83 by 10.76 Å at 88° (1.16 nm²) that is 27.5 Å high.", "dft": "Plane-wave PAW DFT in our DFT code, with a cutoff of 540 eV (around which the plane waves fade out), the Γ point alone, Gaussian smearing of 0.01 eV and a dipole correction. Each gas is one molecule in a box, at the same cutoff. Structures were converged on r²SCAN+rVV10's own forces, to 0.03 eV/Å unless a doubt says otherwise, by our optimiser, in which a learned potential only chooses the next point. Each energy is then a single point with a search for lower electronic states, magnetic ones included. The values in HSE06-D3(BJ), rev-vdW-DF2 and RPBE are such single points on r²SCAN+rVV10's structures, and not those methods' own minima or saddles. RPBE has no dispersion term, so can put a state that dispersion binds, as it does a large adsorbed molecule, far too high.", "search": "Paths were searched with the potential PET-MAD (PET-MAD-S 1.6, learned from r²SCAN without spin), with D3(BJ) added. From 15 choices of reacting atoms it relaxed 224 poses with the bonds half made, tried to climb from 40 of them to saddles, and drove the bonds from 20 other starts, and found 27 paths, repeats included. The choices were of these sorts: at an OH bonded to one Ga and one Hf, with that group's own hydrogen; at an OH bonded to two Zn, with that group's own hydrogen; at an O atom bonded to two Ga and one Zn, with the proton of a neighbour, an OH bonded to two Zn; at an O atom bonded to one Ga, one In and one Zn, with the proton of a neighbour, an OH bonded to two Zn. A second learned potential made 180 further searches for saddles. 3 of the lowest paths were then tried in DFT. The record gives one that runs downhill from the gas if there is one, and otherwise the lowest, preferring those without side reactions. Each saddle has a negative curvature in DFT, and was followed down on both sides. A lower path, or another reaction altogether, may exist.", "zero_point_terms": "They are harmonic, from the vibrations of 19 atoms at and around the reacting bonds, with all the others held. Each is for r²SCAN+rVV10's own states, and needn't suit a method whose value is between others.", "warnings": "The optimiser's points go through the program's interface for dynamics, which can warn of a trajectory's energy whenever the search jumps to an unrelated structure. A real change of electronic state at a given structure shows against its single point, and is then listed as a doubt."}, "known_errors": ["This sort of step missed our check against measurements. Against 4 measured apparent activation energies, of silanes with silica's OH and of water with Al–CH₃, with zero-point terms added, r²SCAN+rVV10 was off by 0.27 eV on average (31% of their mean size), and too low in 2. On the same structures the error was 0.26 eV (30%) in HSE06-D3(BJ), 0.28 eV (33%) in rev-vdW-DF2, 0.48 eV (56%) in RPBE. Of 5 differences over 0.3 eV between those cases, r²SCAN+rVV10 had the right sign in 3, and was off by 0.45 eV (55%) on average. One reference was measured in supercritical CO₂, and one is our slope through two measured rates. No barrier of a metal precursor, or on a nitride, was checked. As a rough test of energies, one molecule's ligand exchanges in r²SCAN+rVV10 released this share of a whole cycle's measured heat, which includes the film's condensation: 72% for Al₂O₃.", "In 97 random steps of this kind, searched with one potential, a second search with twice the tries found a path more than 0.1 eV lower, or one with no barrier, in 16, where barriers averaged 0.9 eV. Three slower ones hadn't ended, and neither search can find a mechanism that wasn't among its routes.", "On our structures, mostly of non-metals, VASP's single points repeated 133 of r²SCAN+rVV10's barriers to 0.008 eV on average (1% of their mean size), and 159 reaction energies to 0.012 eV (1%). A finer k-mesh moved such values by under 0.01 eV on average (under 1%), and by 0.17 eV at most.", "Energies are electronic ones, extrapolated to no smearing, with no zero-point, thermal or entropy terms and no spin–orbit coupling. They hold for this slab and coverage, and the slab's size wasn't varied for this case."], "doubts": ["Some of these results are doubtful; see the notes after them."], "reacting_bonds": {"site_and_mechanism": "at an OH bonded to two Zn, with that group's own hydrogen", "bonds_to_form": ["H98–N116", "Hf105–O61"], "bonds_to_break": ["O61–H98"], "bonds_free_to_break_or_stay": ["Hf105–N116"]}, "outcome": "Two saddles were found on the path. The path's largest rise is from the path's end to the products apart.", "values": [{"quantity": "barrier, for a part of the step", "definition": "The energy of saddle 1 less that of the surface before the step. It's the path's largest rise from a minimum to a later saddle. In HSE06-D3(BJ) and RPBE, another of the path's saddles or minima gives a larger value, which is the one given.", "eV": {"r²SCAN+rVV10": 0.17, "HSE06-D3(BJ)": 0.16, "rev-vdW-DF2": 0.11, "RPBE": 0.19}, "agreement": "The slab's 3 methods with dispersion span 0.06 eV, or 35% of r²SCAN+rVV10's value.", "zero_point_term_to_add_eV": {"r²SCAN+rVV10": -0.04}}, {"quantity": "reverse barrier, for a part of the step, with further reactions", "definition": "The energy of saddle 1 less that of the path's end. It's the largest such rise on the way back from the path's end. It isn't that of the equation as written, since other bonds have changed too (in the path's end, Hf105–N107 parted).", "eV": {"r²SCAN+rVV10": 0.87, "HSE06-D3(BJ)": 0.94, "rev-vdW-DF2": 0.91, "RPBE": 1.04}, "agreement": "The slab's 3 methods with dispersion span 0.07 eV, or 8% of r²SCAN+rVV10's value.", "zero_point_term_to_add_eV": {"r²SCAN+rVV10": -0.1}}, {"quantity": "largest rise, with further reactions", "definition": "Each method's own largest rise from one state to a later one, between the reactants and the products, among the states that it calculated. In r²SCAN+rVV10 it's from the path's end to the products apart. It isn't that of the equation as written, since other bonds have changed too (in the path's end, Hf105–N107 parted).", "eV": {"r²SCAN+rVV10": 0.9, "HSE06-D3(BJ)": 0.93, "rev-vdW-DF2": 0.82, "RPBE": 0.19}, "agreement": "The slab's 3 methods with dispersion span 0.11 eV, or 12% of r²SCAN+rVV10's value.", "zero_point_term_to_add_eV": {"r²SCAN+rVV10": -0.09}}, {"quantity": "reaction energy", "definition": "The energy of the products apart less that of the surface before the step. It's negative where the step releases energy. The surface after was relaxed from this path's end, and may not be in its lowest form.", "eV": {"r²SCAN+rVV10": 0.2, "HSE06-D3(BJ)": 0.14, "rev-vdW-DF2": 0.02, "RPBE": -0.73}, "agreement": "The slab's 3 methods with dispersion agree on the sign, and span 0.18 eV, or 90% of r²SCAN+rVV10's value. RPBE, without dispersion, has the opposite sign to r²SCAN+rVV10.", "zero_point_term_to_add_eV": {"r²SCAN+rVV10": -0.03}}, {"quantity": "reaction energy before anything leaves, with further reactions", "definition": "The energy of the path's end less that of the surface before the step. It isn't that of the equation as written, since other bonds have changed too (in the path's end, Hf105–N107 parted).", "eV": {"r²SCAN+rVV10": -0.7, "HSE06-D3(BJ)": -0.8, "rev-vdW-DF2": -0.8, "RPBE": -0.9}, "agreement": "The slab's 3 methods with dispersion agree on the sign, and span 0.10 eV, or 14% of r²SCAN+rVV10's value. RPBE, without dispersion, has the same sign as r²SCAN+rVV10.", "zero_point_term_to_add_eV": {"r²SCAN+rVV10": 0.06}}, {"quantity": "desorption energy of what leaves, with further reactions", "definition": "The energy of the products apart less that of the path's end. It includes the surface's relaxation afterwards, and no barrier to it was searched for. It isn't that of the equation as written, since other bonds have changed too (in the path's end, Hf105–N107 parted).", "eV": {"r²SCAN+rVV10": 0.9, "HSE06-D3(BJ)": 0.93, "rev-vdW-DF2": 0.82, "RPBE": 0.17}, "agreement": "The slab's 3 methods with dispersion agree on the sign, and span 0.11 eV, or 12% of r²SCAN+rVV10's value. RPBE, without dispersion, has the same sign as r²SCAN+rVV10.", "zero_point_term_to_add_eV": {"r²SCAN+rVV10": -0.09}}], "notes": ["A separate search over sites and conformers found no product of this equation alone that lies more than 0.05 eV below this path's.", "The first search's path had its top at +0.17 eV from the surface before the step in r²SCAN+rVV10, and a saddle at which none of the step's bonds was clearly changing. So the search was repeated from another seed. That gave a path whose saddles and end reach +0.13 eV, and whose last energy, with any further reactions, is +0.20 eV. It was less sound or not clearly better, so this record gives the first. The first's last energy is +0.20 eV.", "No rate is given, since the barrier or the vibrations that were calculated don't support one."], "states": {"about": "All of these are r²SCAN+rVV10's, unless a key names another method. An atom's number is its place in the cell, and a bonded neighbour is any atom within about 1.3 times the sum of the covalent radii, which at a saddle can be a mere contact. Energies count from the surface before the step, with any arriving gas far away. An imaginary wavenumber is from DFT's curvature along a direction that the optimiser's model gave, so its size is a lower limit. Stiff vibrations are the harmonic ones above 1300 cm⁻¹, of the atoms around the reacting bonds alone. A slab's gap and edges are those of the whole thin slab at its k-points, surface states and underside included, so they aren't the material's own. Where a molecule has no bound empty level, its LUMO is a state of its box. The dipole is the whole cell's, and is positive where its positive end is on top.", "in_order": [{"state": "the surface before the step", "is": "a minimum", "energy_eV": 0.0, "lengths_Å": {"H98–N116": 1.99, "Hf105–O61": 4.07, "O61–H98": 0.98, "Hf105–N116": 2.09}, "bonded_neighbours_Å": {"O61": "H98 0.98, Zn75 1.96, Zn60 1.96", "H98": "O61 0.98", "Hf105": "O97 1.91, O66 2.21, N125 2.05, N116 2.09, N107 2.28", "N116": "C117 1.45, C115 1.46, Hf105 2.09"}, "bader_charges_e": {"O61": -1.28, "H98": 0.6, "Hf105": 2.52, "N116": -1.28}, "gap_eV": {"r²SCAN+rVV10": 1.07, "HSE06-D3(BJ)": 1.99}, "band_edges_from_the_vacuum_eV": {"r²SCAN+rVV10": {"highest_filled": -4.67, "lowest_empty": -3.6}, "HSE06-D3(BJ)": {"highest_filled": -5.28, "lowest_empty": -3.29}}, "dipole_e_Å": -0.1}, {"state": "the path's start", "is": "a minimum", "energy_eV": 0.0, "lengths_Å": {"H98–N116": 1.93, "Hf105–O61": 4.07, "O61–H98": 0.98, "Hf105–N116": 2.09}}, {"state": "saddle 1", "is": "a saddle", "energy_eV": 0.17, "lengths_Å": {"H98–N116": 1.62, "Hf105–O61": 3.94, "O61–H98": 1.02, "Hf105–N116": 2.12}, "angles_deg": {"O61–H98–N116": 169, "Hf105–N116–H98": 109, "H98–O61–Hf105": 27, "N116–Hf105–O61": 38}, "imaginary_wavenumber_per_cm": 38, "bonded_neighbours_Å": {"O61": "H98 1.02, Zn75 1.94, Zn60 1.95", "H98": "O61 1.02", "Hf105": "O97 1.91, O66 2.06, N125 2.06, N116 2.12, N107 2.35", "N116": "C117 1.45, C115 1.46, Hf105 2.12"}, "bader_charges_e": {"O61": -1.29, "H98": 0.61, "Hf105": 2.54, "N116": -1.25}, "gap_eV": {"r²SCAN+rVV10": 0.79, "HSE06-D3(BJ)": 1.71}, "dipole_e_Å": -0.13, "other_bonds_since_the_reactants": "O66–Ga81 parted"}, {"state": "intermediate 1", "is": "a minimum", "energy_eV": 0.01, "lengths_Å": {"H98–N116": 1.51, "Hf105–O61": 3.67, "O61–H98": 1.06, "Hf105–N116": 2.14}, "other_bonds_since_the_reactants": "O66–Ga81 parted"}, {"state": "intermediate 2", "is": "a minimum", "energy_eV": -0.04, "lengths_Å": {"H98–N116": 1.09, "Hf105–O61": 3.74, "O61–H98": 1.5, "Hf105–N116": 2.26}, "bonded_neighbours_Å": {"O61": "Zn75 1.89, Zn60 1.92", "H98": "N116 1.09", "Hf105": "O97 1.93, O66 1.96, N125 2.05, N116 2.26, N107 2.35", "N116": "H98 1.09, C117 1.47, C115 1.47, Hf105 2.26"}, "bader_charges_e": {"O61": -1.27, "H98": 0.52, "Hf105": 2.56, "N116": -1.22}, "gap_eV": {"r²SCAN+rVV10": 1.47, "HSE06-D3(BJ)": 2.48}, "dipole_e_Å": 0.17, "other_bonds_since_the_reactants": "O66–Ga81 parted"}, {"state": "saddle 2", "is": "a saddle", "energy_eV": 0.07, "lengths_Å": {"H98–N116": 1.04, "Hf105–O61": 3.04, "O61–H98": 1.76, "Hf105–N116": 2.32}, "angles_deg": {"O61–H98–N116": 139, "Hf105–N116–H98": 94, "H98–O61–Hf105": 59, "N116–Hf105–O61": 57}, "imaginary_wavenumber_per_cm": 37, "bonded_neighbours_Å": {"O61": "Zn60 1.91, Zn75 1.92", "H98": "N116 1.04", "Hf105": "O97 1.94, O66 1.97, N125 2.06, N116 2.32, N107 2.43", "N116": "H98 1.04, C115 1.47, C117 1.47, Hf105 2.32"}, "bader_charges_e": {"O61": -1.28, "H98": 0.46, "Hf105": 2.57, "N116": -1.17}, "gap_eV": {"r²SCAN+rVV10": 1.43, "HSE06-D3(BJ)": 2.36}, "dipole_e_Å": 0.1, "other_bonds_since_the_reactants": "O66–Ga81 parted"}, {"state": "the path's end", "is": "a minimum", "energy_eV": -0.7, "lengths_Å": {"H98–N116": 1.03, "Hf105–O61": 2.06, "O61–H98": 2.68, "Hf105–N116": 2.36}, "bonded_neighbours_Å": {"O61": "Zn75 1.96, Zn60 2.00, Hf105 2.06", "H98": "N116 1.03", "Hf105": "O97 1.92, O66 2.05, O61 2.06, N125 2.06, N116 2.36", "N116": "H98 1.03, C117 1.47, C115 1.47, Hf105 2.36"}, "bader_charges_e": {"O61": -1.31, "H98": 0.45, "Hf105": 2.59, "N116": -1.14}, "gap_eV": {"r²SCAN+rVV10": 0.72, "HSE06-D3(BJ)": 1.65}, "dipole_e_Å": -0.21, "other_bonds_since_the_reactants": "O66–Ga81 and Hf105–N107 parted"}, {"state": "the surface after the step", "is": "a minimum", "lengths_Å": {"Hf105–O61": 2.02}, "stiff_vibrations_per_cm": [3531], "bonded_neighbours_Å": {"O61": "Zn60 1.97, Zn75 1.99, Hf105 2.02", "Hf105": "O97 1.95, O66 2.02, O61 2.02, N125 2.02, N107 2.78"}, "bader_charges_e": {"O61": -1.3, "Hf105": 2.56}, "gap_eV": {"r²SCAN+rVV10": 1.16, "HSE06-D3(BJ)": 2.09}, "band_edges_from_the_vacuum_eV": {"r²SCAN+rVV10": {"highest_filled": -4.95, "lowest_empty": -3.79}, "HSE06-D3(BJ)": {"highest_filled": -5.56, "lowest_empty": -3.47}}, "dipole_e_Å": -0.22, "other_bonds_since_the_reactants": "O66–Ga81 and Hf105–N107 parted"}, {"state": "the leaving gas", "is": "a molecule of C₂H₇N", "lengths_Å": {"H98–N116": 1.01}, "bonded_neighbours_Å": {"H98": "N116 1.01", "N116": "H98 1.01, C117 1.45, C115 1.45"}, "bader_charges_e": {"H98": 0.34, "N116": -1.03}, "homo_lumo_gap_eV": {"r²SCAN+rVV10": 5.15, "HSE06-D3(BJ)": 5.6}}]}, "structures": {"about": "Positions in Å of the reacting groups and the atoms that hold them, with the vacuum along +z. The slab is periodic in its plane, so two bonded atoms may be printed a cell apart. The minima and saddles are r²SCAN+rVV10's.", "the path's start": "Zn60 4.12 8.61 14.14; O61 2.90 8.62 15.68; O66 6.36 6.25 16.51; Zn75 1.93 10.26 15.21; O97 6.50 9.25 17.22; H98 3.31 8.43 16.55; Hf105 5.99 7.67 18.15; N107 7.88 6.43 18.48; C115 3.03 8.13 18.98; N116 3.91 7.40 18.07; C117 3.26 6.19 17.60; H118 3.49 9.07 19.28; H119 2.80 7.55 19.88; H120 2.07 8.36 18.49; H121 3.77 5.80 16.72; H122 3.20 5.41 18.38; H123 2.22 6.40 17.31; N125 6.06 8.31 20.10", "saddle 1": "Zn60 4.07 8.62 14.16; O61 2.81 8.62 15.64; O66 5.67 6.04 16.53; Zn75 1.89 10.27 15.21; O97 6.42 9.07 17.28; H98 3.18 8.35 16.55; Hf105 5.72 7.46 18.03; N107 7.66 6.16 18.26; C115 3.05 8.67 18.88; N116 3.61 7.67 17.96; C117 2.75 6.50 17.91; H118 3.67 9.57 18.88; H119 2.99 8.30 19.91; H120 2.04 8.97 18.56; H121 3.05 5.86 17.08; H122 2.79 5.89 18.84; H123 1.70 6.77 17.76; N125 5.75 7.61 20.09", "saddle 2": "Zn60 4.02 8.56 14.22; O61 2.86 8.61 15.74; O66 4.45 5.99 16.24; Zn75 1.96 10.20 15.15; O97 6.14 8.86 17.13; H98 3.28 9.33 17.28; Hf105 4.97 7.37 17.55; N107 7.09 6.21 17.77; C115 4.00 10.16 19.03; N116 3.50 9.03 18.25; C117 2.23 8.52 18.78; H118 4.93 10.52 18.58; H119 4.20 9.85 20.06; H120 3.26 10.97 19.03; H121 1.87 7.70 18.15; H122 2.38 8.14 19.79; H123 1.47 9.31 18.80; N125 4.59 6.58 19.42", "the path's end": "Zn60 4.05 8.62 14.17; O61 2.91 8.70 15.81; O66 4.30 6.21 16.14; Zn75 1.91 10.25 15.18; O97 5.81 8.94 17.06; H98 2.89 10.40 17.88; Hf105 4.19 7.94 17.24; N107 7.58 5.79 18.17; C115 4.19 10.33 19.43; N116 3.23 9.67 18.52; C117 2.04 9.23 19.26; H118 5.03 10.70 18.85; H119 4.56 9.60 20.15; H120 3.72 11.15 19.97; H121 1.35 8.71 18.59; H122 2.35 8.53 20.04; H123 1.52 10.08 19.71; N125 4.06 6.86 18.98"}, "notes_on_the_results": {"doubts": ["O61–H98 parted between intermediate 1 and intermediate 2, where no saddle was located, so the saddles given are those of other parts of the step.", "By the path's end, Hf105–N107 parted too. The equation doesn't show that, and the energies include it.", "Another proposed path, which might be lower, came to nothing in DFT. A fragment took another site first.", "At saddle 1 none of the step's own bonds is clearly forming or breaking: each is either well beyond a bond's length or little changed by the unstable mode, in which O66 moves most. So it's either a very loose saddle or that of another motion on the way, such as a group's turning. Values that rest on it are this path's, and a better path may lie lower.", "The step draws O66 and O61, which are to hold Hf105, from 4.3 to 2.9 Å apart. Its energies include any strain of that, and may be far lower at a closer pair."]}, "run_times": ["search for the lowest product with the learned potential PET-MAD and D3(BJ), 2 runs (132 to 142 atoms): 462 to 844 s each on 16 vCPUs (Intel Xeon).", "first guesses at the step's saddles with the learned potential PET-MAD and D3(BJ), 3 runs (132 to 142 atoms): 507 to 837 s each on 16 vCPUs (AMD EPYC, Intel Xeon).", "relaxations with a learned potential, and not DFT, 2 runs (122 to 132 atoms): 20 to 54 s each on one shared H100.", "checks of the proposed structures with the learned potential PET-MAD and D3(BJ), 4 runs (132 to 142 atoms): 61 to 469 s each on 8 vCPUs (AMD EPYC, Intel Xeon).", "r²SCAN+rVV10 relaxation in our DFT code, with the learned potential PET-MAD choosing the steps, 19 runs (105 to 132 atoms): 53 to 293 s each on 16 vCPUs (AMD EPYC, AMD EPYC 9755, Intel Xeon).", "r²SCAN+rVV10 single point in our DFT code, with a search for lower electronic states, 32 runs (105 to 132 atoms): 77 to 402 s each on 16 vCPUs (AMD EPYC, AMD EPYC 9755, Intel Xeon).", "r²SCAN+rVV10 relaxation of a molecule in our DFT code, with the learned potential PET-MAD choosing the steps (37 atoms): 97 s on 16 vCPUs (AMD EPYC).", "r²SCAN+rVV10 single point of a molecule in our DFT code, with a search for lower electronic states (37 atoms): 53 s on 16 vCPUs (AMD EPYC).", "relaxations with the learned potential PET-MAD and D3(BJ), 2 runs (122 to 132 atoms): 166 to 177 s each on 16 vCPUs (AMD EPYC, Intel Xeon).", "search for the step's paths with the learned potential PET-MAD and D3(BJ), 2 runs (132 atoms): 9,197 to 9,245 s each on 16 vCPUs (AMD EPYC, Intel Xeon).", "searches for saddles and their ends with a learned potential, and not DFT, 6 runs (132 atoms): 37 to 731 s each on one shared H100.", "turning groups about their bonds, with no energies, 2 runs: 2 to 3 s each on 4 vCPUs (AMD EPYC, Intel Xeon).", "r²SCAN+rVV10 search for saddles and their ends in our DFT code, with the learned potential PET-MAD choosing the steps, 2 runs (132 atoms): 3,496 to 7,849 s each on 16 vCPUs (Intel Xeon).", "r²SCAN+rVV10 relaxation of a molecule in our DFT code, with the learned potential PET-MAD choosing the steps, 3 runs (10 atoms): 16 to 69 s each on 8 vCPUs (AMD EPYC, AMD EPYC 9755).", "r²SCAN+rVV10 single point of a molecule in our DFT code, with a search for lower electronic states, 3 runs (10 atoms): 17 to 47 s each on 8 vCPUs (AMD EPYC, AMD EPYC 9755).", "rev-vdW-DF2 single point of a molecule in our DFT code, with a search for lower electronic states, 2 runs (10 atoms): 15 to 25 s each on 8 vCPUs (AMD EPYC, AMD EPYC 9755).", "RPBE single point of a molecule in our DFT code, with a search for lower electronic states, 2 runs (10 atoms): 9 to 10 s each on 8 vCPUs (AMD EPYC, AMD EPYC 9755).", "HSE06-D3(BJ) single point of a molecule in our DFT code, with a search for lower electronic states, 2 runs (10 atoms): 17 to 30 s each on 8 vCPUs (AMD EPYC, AMD EPYC 9755).", "rev-vdW-DF2 single point in our DFT code, with a search for lower electronic states, 2 runs (132 atoms): 63 to 110 s each on 16 vCPUs (AMD EPYC, Intel Xeon).", "RPBE single point in our DFT code, with a search for lower electronic states, 2 runs (132 atoms): 45 to 215 s each on 16 vCPUs (Intel Xeon, Intel Xeon 6975P-C).", "HSE06-D3(BJ) single point in our DFT code, with a search for lower electronic states, 2 runs (132 atoms): 16 s each on one H100.", "rev-vdW-DF2 single points on 5 structures in our DFT code, with a search for lower electronic states, 2 runs (132 atoms): 365 to 454 s each on 16 vCPUs (AMD EPYC 9755, Intel Xeon).", "RPBE single points on 5 structures in our DFT code, with a search for lower electronic states, 2 runs (132 atoms): 185 to 368 s each on 16 vCPUs (AMD EPYC, AMD EPYC 9755).", "HSE06-D3(BJ) single points on 5 structures in our DFT code, with a search for lower electronic states, 2 runs (132 atoms): 84 to 87 s each on one H100.", "r²SCAN+rVV10 force constants by finite differences in our DFT code, 12 runs (122 to 132 atoms): 448 to 2,686 s each on 16 vCPUs (AMD EPYC, Intel Xeon).", "r²SCAN+rVV10 force constants by finite differences in our DFT code, 2 runs (10 atoms): 162 to 271 s each on 8 vCPUs (AMD EPYC, AMD EPYC 9755)."]}